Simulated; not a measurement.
{"formula": "MgCuP", "space_group": "P4/nmm", "property": "core-level binding energy in X-ray photoemission", "of": {"line": "P 2p3/2"}, "method": {"name": "HSE06 without the valence electrons' spin–orbit coupling, with a core electron taken out of one atom in a supercell of 48 atoms, and the valence electrons relaxed (ΔSCF)", "program": "dft", "known_error": "In our tests without moments, this calculation in HSE06 missed 25 measured lines of B to Ti by 0.45 eV on average, mostly on the low side."}, "notes": ["The hole leaves the supercell charged. The DFT code adds 0.18 eV for its periodic images, with the electrons' permittivity of 12.8 to 13.0 that it gives in r²SCAN.", "Counted from the valence band's top, an energy tells as much of that top as of the atom's charge, and a spectrum that is counted from the Fermi level would lie higher.", "The energies are the calculation's own, with no measured line to set their scale. In the supercell, the DFT code's search for a lower state of the electrons was off. Satellites, vibrations and surfaces are left out."], "caution": "The crystal's structure or ground state is in some doubt; see the notes after the results.", "values": {"binding_energy_from_the_valence_band_top_eV": 128.78, "counted_from": "the valence band's top"}, "structure": {"origin_choice": 2, "cell": {"a": 3.827, "c": 6.128}, "sites": [["Mg", "2c", 0.25, 0.25, 0.3325], ["Cu", "2a", 0.75, 0.25, 0], ["P", "2c", 0.25, 0.25, 0.7529]], "relaxed_in": "r²SCAN", "starting_structure": "a calculated one from the Alexandria database"}, "ground_state": {"method": "r²SCAN", "program": "dft", "energy_above_hull_meV_per_atom": 19, "magnetic_order": "none"}, "notes_on_the_results": {"notes": ["The same calculation in plain r²SCAN gives 130.90 eV. Part of that difference is the core's own, and alike in all of the element's crystals.", "The remaining notes are on the crystal's structure and ground state.", "The crystal lies 19 meV per atom above another structure of this formula, one from the Materials Project in space group Pnma.", "In r²SCAN, a gap as narrow as this crystal's is often half the real one, or less."]}, "run_times": {"this_property": ["HSE06 single point (6 atoms, 128 k-points): 6 s on 16 vCPUs (AMD EPYC).", "r²SCAN DFPT permittivity and Born charges with their ground state (6 atoms, 384 k-points, further k-points of its own for the field's response): 18 s on 16 vCPUs (AMD EPYC).", "pydefect, image-charge correction: 1 s on 4 vCPUs (Intel Xeon).", "HSE06 ΔSCF core-level binding energy from a ground state and a spin-polarised core-hole run (48 atoms, 16 k-points): 26 min on 16 vCPUs (AMD EPYC).", "r²SCAN single point (6 atoms, 128 k-points): 4 s on 4 vCPUs (AMD EPYC).", "r²SCAN ΔSCF core-level binding energy from a ground state and a spin-polarised core-hole run (48 atoms, 16 k-points): 69 s on 16 vCPUs (AMD EPYC).", "Together these used 7.5 vCPU-hours."]}}